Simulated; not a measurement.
{"formula": "VCo2Ga3", "space_group": "P4/mmm", "property": "relaxed structure and formation energy", "method": {"name": "r²SCAN", "program": "dft", "known_error": "On magnetic metals in our tests, it missed measured formation enthalpies by 0.08 eV per atom and volumes by 2% on average. Its competing phases and elements may have used any of our builds. Put on one zero, their energies agreed within 0.13 meV per atom in nine of ten, but about one magnetic run in fifty ended in another state."}, "notes": ["A learned potential took the relaxation's first steps, and DFT finished it. No distortion of lower symmetry was looked for, except any that an order of spins or orbitals brings, so the crystal may be unstable against one.", "The hull is built from a list of measured and predicted phases of these elements, in the same method. Most of those were relaxed by a learned potential and then loosely by DFT, which in a few left the potential's cell as it was.", "In our tests the cohesive energies of 22 transition metals missed by 0.4 eV per atom on average, and a compound carries its elements' errors in proportion.", "The states at the Fermi level are averaged over about 0.1 eV.", "A label such as Ga1 counts that element's sites, in the structure's order.", "The formation energy is relative to bcc V, ferromagnetic fcc Co (lower in r²SCAN than its usual form) and α-Ga.", "Our list of phases has no other structure of this formula, so none was compared.", "r²SCAN puts the magnetic metals Cr, Fe and Co too low in energy beside many of their compounds, so one that has been made can seem unstable, most of all where that element is among its competing phases. In our tests, the formation energies of CoSb, Co₂P, Zr₂Co, HfCo₂, FeGe, FeSi and Cr₃Si lay about 0.1 to 0.2 eV per atom above measured ones, but those of Pt's alloys with Cr or Fe (CrPt₃, FePt, FePt₃ and Fe₃Pt) lay about as far below.", "r²SCAN can give a metal moments that are too large, or that the real one lacks, and can choose the wrong order."], "structure": {"cell": {"a": 2.731, "c": 10.148}, "sites": [["V", "1a", 0, 0, 0], ["Co", "2g", 0, 0, 0.3492], ["Ga", "1d", 0.5, 0.5, 0.5], ["Ga", "2h", 0.5, 0.5, 0.1945]], "relaxed_in": "r²SCAN", "before_relaxation": {"source": "a calculated one from the Alexandria database", "space_group": "P4/mmm", "cell": {"a": 2.824, "c": 9.537}, "sites": [["V", "1a", 0, 0, 0], ["Co", "2g", 0, 0, 0.3455], ["Ga", "1d", 0.5, 0.5, 0.5], ["Ga", "2h", 0.5, 0.5, 0.1892]]}}, "values": {"formation_energy_eV_per_atom": -0.198, "energy_above_hull_meV_per_atom": 76, "cohesive_energy_eV_per_atom": 3.97, "band_gap_eV": 0.0, "states_at_fermi_level_per_eV_per_atom": 0.32, "unenhanced_sommerfeld_coefficient_mJ_per_K2_per_mol_of_atoms": 0.75, "density_g_per_cm3": 8.29, "volume_Å3_per_atom": 12.61, "magnetic_order": "antiferromagnetic", "kind_of_order_is_decided_in_this_method": true, "net_moment_μB_per_formula_unit": 0.0, "dimensions_of_bonding": 3, "is_polar": false, "nearest_neighbours_Å": {"Co–Ga": 2.46, "V–V": 2.73}, "neighbours": {"V": "4 V at 2.73 Å and 8 Ga at 2.76 Å [cuboctahedron]", "Co": "8 Ga (4 at 2.46 and 4 at 2.49 Å) and 4 Co at 2.73 Å", "Ga1": "8 Co at 2.46 Å and 4 Ga at 2.73 Å", "Ga2": "4 Co at 2.49 Å, 4 Ga at 2.73 Å and 4 V at 2.76 Å"}, "shortest_distances_of_other_pairs_Å": {"V–Co": 3.54}, "lowest_mixture_of_other_formulas": [{"formula": "Co2VGa", "space_group": "Fm-3m", "share_of_atoms": 0.424, "formation_energy_eV_per_atom": -0.318, "structure_is_from": "the Materials Project"}, {"formula": "CoGa2", "space_group": "P4/mmm", "share_of_atoms": 0.364, "formation_energy_eV_per_atom": -0.204, "structure_is_by_analogy": true}, {"formula": "V2Ga5", "space_group": "P4/mbm", "share_of_atoms": 0.212, "formation_energy_eV_per_atom": -0.305, "structure_is_from": "the Materials Project"}], "energy_above_that_mixture_meV_per_atom": 76}, "run_times": {"relaxation_and_ground_state": ["The learned potential PET-OMat, first guess at the structure, which DFT may not use (6 atoms): 11 s on 4 vCPUs (AMD EPYC).", "r²SCAN single point (6 atoms, 128 k-points, spin-polarised): 62 s on 4 vCPUs (AMD EPYC).", "r²SCAN relaxation, 2 runs (6 atoms, 484 k-points, spin-polarised): 15 s (2 steps) and 25 s (6 steps) on 4 vCPUs (AMD EPYC).", "r²SCAN relaxation, 4 runs (spin-polarised): from 11 s (12 atoms, 256 k-points, 2 steps) to 21 s (12 atoms, 256 k-points, 10 steps) on 16 vCPUs (AMD EPYC), summing to 64 s.", "r²SCAN single point, 23 runs: from 6 s (6 atoms, 144 k-points, spin-polarised) to 35 s (12 atoms, 400 k-points, spin-polarised, light settings) on 4 vCPUs (AMD EPYC), summing to 6.8 min.", "r²SCAN single point, 6 runs (12 atoms, spin-polarised): from 8 s (400 k-points, light settings) to 15 s (588 k-points) on 16 vCPUs (AMD EPYC), summing to 67 s.", "r²SCAN single point with band energies (12 atoms, 588 k-points, bands at 156 k-points, spin-polarised): 22 s on 16 vCPUs (AMD EPYC).", "Together these used 76 vCPU-minutes."]}}